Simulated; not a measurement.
{"formula": "CsBr", "space_group": "Pm-3m", "property": "an insulator's quasiparticle gap, as photoemission measures it", "method": {"name": "G₀W₀, starting from the crystal as relaxed in r²SCAN+rVV10", "program": "dft", "settings": {"start": "HSE06"}, "as_run": ["G₀W₀ from HSE06, by the DFT code, on the structure that r²SCAN+rVV10 relaxed in the DFT code, with the screening's full dependence on frequency and without spin–orbit coupling or phonons."], "by_quantity": ["band gap, least direct gap: G₀W₀ from HSE06"], "in_general": "One step of many-body perturbation theory corrects a starting functional's band edges for screened exchange and correlation. Excitons, phonons and spin–orbit coupling, which usually lower absorption edges, are left out. Started from r²SCAN it averaged 0.1 eV above 24 simple solids' measured gaps, and started from HSE06 0.3, scattering by 0.2. From r²SCAN, shallow filled d levels left gaps too narrow, by 1.4 eV in CuCl and 0.5 in ZnO, probably partly because our basis is incomplete. The DFT code calculates the quasiparticle levels. Our own scripts extrapolate them in plane waves and k-points, interpolate the corrections onto the crystal's denser bands, and for heavy atoms may estimate spin–orbit coupling from its effect in r²SCAN."}, "notes": ["G₀W₀ from HSE06, by the DFT code, on the structure that r²SCAN+rVV10 relaxed in the DFT code, with the screening's full dependence on frequency and without spin–orbit coupling or phonons."], "values": {"band_gap_by_G₀W₀_from_HSE06_in_eV": 7.57, "least_direct_gap_by_G₀W₀_from_HSE06_in_eV": 7.57, "excess_of_the_least_direct_gap_over_the_band_gap_by_G₀W₀_from_HSE06_in_eV": 0}, "structure": {"cell": {"a": 4.261}, "sites": [["Cs", "1a", 0, 0, 0], ["Br", "1b", 0.5, 0.5, 0.5]], "relaxed_in": "r²SCAN+rVV10", "starting_structure": "a measured one from the Crystallography Open Database"}, "notes_on_the_results": {"notes": ["Band gap by G₀W₀: 7.57 eV, direct, at Γ. Other k-points, in another valley or along a flat band, lie so near an edge in energy that whether the gap is direct is too close to tell. Taken at face value, the valence band is 0.03 eV lower at M than at Γ.", "In HSE06, G₀W₀'s two edge states lie 5.78 eV apart. With bare exact exchange in place of HSE06's exchange and correlation they would lie 12.4 eV apart, so screening takes back 4.8 eV. The quasiparticles' weights Z are 0.82 at the top and 0.87 at the bottom.", "Convergence: 128 k-points, with the screening and the empty bands cut off at 100 eV, give an unconverged 7.26 eV. Extrapolating the mesh, from 32 and 128 points, changes that by 0.00 eV. Extrapolating the basis, by runs with harder PAW files and cutoffs of up to 400 eV on a coarser mesh, from r²SCAN, and by a remainder that is fitted to higher cutoffs in small cells, changes it by +0.31 eV. The numerical error is about ±0.06 eV, mostly from the basis.", "Spin–orbit coupling narrows r²SCAN's gap by 0.18 eV."], "on_the_method": {"caveats": ["The numerical error is about ±0.06 eV, mostly from the basis."], "uncertainty_of_the_calculation": {"band gap": "0.06 eV"}}}, "run_times": {"this_calculation": ["G₀W₀@HSE06 quasiparticle energies with their ground state, 2 runs (2 atoms, 184 bands, 100 eV screening cutoff): 24 s (32 k-points) and 74 s (128 k-points) on 4 vCPUs (Intel Xeon).", "G₀W₀@r²SCAN quasiparticle energies with their ground state, 4 runs (2 atoms, 2×2×2 k-mesh): from 4 s (184 bands, 100 eV screening cutoff) to 4.1 min (1,418 bands, 400 eV screening cutoff) on 4 vCPUs (AMD EPYC), summing to 4.9 min.", "r²SCAN+rVV10 single point with band energies (2 atoms, 108 k-points, bands at 10 k-points): 1 s on 4 vCPUs (AMD EPYC).", "r²SCAN single point, 2 runs (2 atoms): 1 s (108 k-points) and 1 s (500 k-points) on 4 vCPUs.", "r²SCAN single point with band energies, 2 runs (2 atoms, 108 k-points): 1 s (bands at 2 k-points) and 3 s (bands at 48 k-points) on 4 vCPUs.", "r²SCAN+SOC single point with band energies (2 atoms, 108 k-points, with a search for the band edges over many further k-points): 8 s on 4 vCPUs (Intel Xeon).", "Together these used 27 vCPU-minutes."]}}